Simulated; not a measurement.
{"material": "amorphous Al₅₉Hf₂₆Si₁₅ oxynitride with 32% N", "nominal_atomic_percent": {"Al": 23.89, "Hf": 10.53, "N": 19.04, "O": 40.47, "Si": 6.07}, "how_its_cells_were_made": "The learned potential PET-MAD-S 1.6 cooled 6 melts of about 100 atoms (starting temperature 3900 to 4500 K) at 86 to 99 K/ps, with its pressure corrected to DFT's, to 45% of their starting temperature, and then to 300 K in a few ps. VASP, in r²SCAN+rVV10 without spin, then relaxed each glass's atoms and volume at 0 K. Springs kept the hot anions from pairing. So fast a quench leaves more disorder than a real glass has, and the composition may really crystallise or unmix.", "cell": "Number 1 of 6. One cell's values scatter about the glass's.", "atoms_in_the_cell": {"Al": 23, "Hf": 11, "N": 19, "O": 40, "Si": 6}, "structure": {"method": "A learned potential's quench, last relaxed in r²SCAN+rVV10 by our DFT code.", "cubic_cell_side_angstrom": 10.514, "positions_angstrom": {"Al": [[10.05, 3.04, 7.72], [1.97, 1.66, 1.62], [9.75, 10.11, 1.77], [9.89, 8.59, 9.29], [0.47, 1.04, 4.24], [1.09, 0.03, 9.87], [5.68, 1.97, 7.42], [6.46, 9.65, 8.59], [5.46, 9.59, 3.79], [5.0, 2.77, 1.51], [3.01, 2.14, 5.93], [1.82, 4.2, 9.07], [0.99, 10.2, 6.82], [9.55, 2.54, 2.74], [1.77, 6.62, 8.17], [7.66, 2.84, 9.77], [7.57, 6.58, 9.66], [8.77, 0.32, 8.27], [2.97, 4.41, 1.13], [8.11, 8.81, 3.75], [2.7, 1.8, 8.99], [1.36, 7.95, 0.44], [3.76, 5.4, 6.15]], "Hf": [[4.91, 4.77, 9.2], [4.01, 9.89, 0.79], [8.04, 7.83, 6.4], [9.95, 5.31, 0.06], [7.07, 0.61, 1.09], [9.42, 5.41, 4.49], [7.82, 1.07, 5.5], [7.03, 4.5, 6.71], [7.08, 4.45, 2.0], [4.72, 6.8, 1.26], [2.87, 8.2, 5.29]], "N": [[6.56, 8.27, 4.58], [1.75, 7.8, 3.58], [0.39, 5.37, 8.51], [9.33, 4.31, 6.43], [6.44, 0.69, 3.88], [8.92, 4.25, 2.8], [6.87, 2.7, 0.94], [7.27, 5.78, 5.09], [8.16, 8.97, 8.21], [9.25, 7.1, 10.11], [9.4, 7.52, 3.96], [7.89, 6.07, 7.91], [3.89, 1.32, 7.44], [4.81, 4.68, 0.8], [0.04, 10.25, 8.37], [0.19, 9.39, 0.45], [6.32, 3.32, 8.54], [6.32, 2.64, 5.76], [2.98, 10.47, 9.45]], "O": [[0.7, 6.6, 1.42], [6.07, 6.23, 2.73], [5.19, 5.37, 7.18], [4.44, 6.54, 4.86], [0.8, 5.28, 3.81], [5.66, 3.3, 3.16], [3.0, 5.62, 8.94], [9.86, 6.94, 6.5], [1.19, 7.9, 9.16], [3.23, 2.83, 1.79], [1.4, 4.39, 0.3], [3.0, 5.77, 2.28], [2.53, 6.64, 6.59], [5.81, 6.76, 10.01], [5.06, 1.0, 1.45], [1.42, 1.12, 5.72], [3.04, 3.86, 6.13], [2.57, 9.43, 7.02], [9.36, 1.78, 4.38], [6.78, 0.54, 7.43], [9.27, 3.49, 9.32], [9.11, 1.24, 1.66], [4.96, 9.14, 7.87], [4.03, 9.57, 4.72], [3.94, 1.83, 4.5], [6.0, 9.91, 10.27], [0.8, 2.1, 2.87], [5.08, 8.74, 2.19], [0.04, 9.99, 3.39], [3.14, 7.95, 0.6], [1.29, 2.73, 8.11], [8.52, 9.69, 5.38], [7.81, 5.12, 0.24], [8.04, 1.02, 9.74], [9.11, 1.64, 7.12], [3.45, 3.3, 9.47], [1.4, 1.66, 10.46], [8.11, 9.49, 2.12], [0.78, 8.99, 5.56], [2.54, 0.05, 1.83]], "Si": [[9.54, 5.65, 7.5], [5.51, 2.11, 4.3], [3.72, 10.15, 7.93], [6.04, 6.67, 4.34], [0.28, 8.46, 4.09], [1.54, 6.31, 2.82]]}}, "density": {"method": "The volume that VASP's r²SCAN+rVV10 gave after the learned potential's quench.", "known_error": "It was 4% from the measured density (root mean square) in 45 oxide glasses and dense films.", "g_per_cm3": 5.23}, "thermal_conductivity": {"method": "Calculated by the harmonic theory of Allen and Feldman, in r²SCAN+rVV10 without spin, by our plane-wave PAW DFT code. That relaxed the cell's atoms again at its volume, to 0.003 eV/Å, and found its force constants by perturbation theory, at 500 eV and Γ. They were interpolated to 4×4×4 wavevectors, with the long-ranged forces of the Born charges. A mode's diffusivity sums its couplings to the others by the heat flux, and we gave that sum's delta function a Gaussian's standard deviation of 1.5 meV, which is four spacings of the lower half of the modes. The modes have Bose–Einstein statistics, and the structure is frozen at every temperature. Anharmonicity, the long free paths of sound waves, any electrons' heat and a film's interfaces are left out.", "known_error": "It usually reads low, and it failed its check on films. For about 55 bulk oxide glasses at room temperature, it gave a median 0.8 of the measured value, and 0.65 to 1.1 for eight in ten. About a quarter of those were measured as diffusivities, which we multiplied by our own heat capacities. For 19 oxide and nitride films the median was 0.8 too, but that range was 0.5 to 1.6, and it predicted the changes between one laboratory's films no better than assuming none. In–Zn and In–Ga–Zn oxides read 0.45 to 0.75, and no oxide of Hf or Zr could be checked. Other temperatures are nearly unchecked, and the cold values can be much lower still, as Si₃N₄'s was at 100 K.", "at_300_k_w_per_m_k": 0.852, "along_x_y_and_z_at_300_k_w_per_m_k": [0.88, 0.884, 0.793], "by_temperature_w_per_m_k": {"100 K": 0.345, "150 K": 0.521, "200 K": 0.662, "250 K": 0.77, "300 K": 0.852, "400 K": 0.962, "500 K": 1.03, "600 K": 1.07}}, "dielectric_response": {"method": "Perturbation theory in r²SCAN+rVV10 by our DFT code, on a shifted 2×2×2 mesh, with the ions' part from the harmonic modes at Γ. One soft mode can dominate that part in a cell.", "known_error": "These weren't themselves checked against measurements. In 356 oxide cells both constants were a median 2% above those of a method in VASP, whose static constant erred by about 25% against measured oxides. That one was 1.6 to 1.8 times too high for five of nine films with much La or Zr, and only 0.4 to 0.6 of the four highest measured constants, those of Nb₂O₅, SrTa₂O₆, LaLuO₃ and a bismuth borate.", "electronic_dielectric_constant": 3.79, "static_dielectric_constant": 11.3, "mean_born_charges_e": {"Al": 2.8, "Hf": 4.51, "N": -2.54, "O": -2.12, "Si": 3.16}}, "run_times": ["r²SCAN+rVV10 relaxation, perturbation theory with a field and Allen–Feldman sums in our DFT code (99 atoms): 349 s on 16 vCPUs (AMD EPYC)."]}